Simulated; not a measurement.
{"subject": "Segregation of Al in place of Si to the coincidence interface of tetragonal MoSi2(110) with Si-terminated 3C-SiC(111)", "series": ["Guests in place of Si at the coincidence interface of tetragonal MoSi2(110) with Si-terminated 3C-SiC(111), in which the guest changes", "Al in place of Si at the interfaces of MoSi2 (C11b), in which the other material or the faces that meet changes"], "method": "Plane-wave PAW r²SCAN, at a cutoff of 450 eV, with no spin–orbit coupling, zero-point energy or entropy. The periodic cell has 144 sites and one guest for every 0.71 nm² of the interface, 9.0 Å from its images. Its size is fixed, and its second interface, whose atoms are held, is 13.5 Å away across the MoSi2. The learned potential PET-MAD proposed forms at the interface from 73 starts. r²SCAN relaxed 7 of those forms, mostly the likeliest to be lowest. The perfect crystal, in a cell of 81 sites, was searched likewise. Throughout, the perfect crystal included, the guest replaces one Si atom. It may prefer another sort of site, which isn't compared here. A guest beside a vacancy wasn't tried, and a large one may lie lower there. Nor was it tried on the sites of the SiC or inside that, where it may lie lower. Relaxations ran to 0.015 eV/Å, looser than the program's default, on 6 k-points with a Gaussian smearing of 0.25 eV. Each energy is a single point on 35 k-points, at a smearing of 0.15 eV, with a search for lower electronic states, extrapolated to no smearing. In those the program solves a few k-points and interpolates to the rest, which isn't its default, and the search's trials take a coarser mesh. The other cells' meshes are about as dense. The other methods are such single points on r²SCAN's lowest structures, scaled to their own volume of MoSi2: PBEsol (390 eV, lengths × 0.9978) and RPBE (390 eV, lengths × 1.0101). Neighbours are an element's atoms up to 1.25 times as far as its nearest. A segregation energy is a form's energy less that of the guest's lowest form in the perfect crystal, so a negative one means that the interface binds it. The perfect crystal's lowest form was also relaxed in r²SCAN in a cell of 432 sites. That changes its lowest energy by -0.05 eV in r²SCAN, -0.03 eV in PBEsol and -0.03 eV in RPBE, and the segregation energies count from there. Whether the guest would dissolve or precipitate isn't tested.", "known_errors": "In our tests on 6 cases at interfaces, twice the area moved the lowest segregation energy by 0.04 eV on average (8% of the mean size, and at most 0.11 eV), and the change in the work of separation by 0.07 eV on average (8% of the mean size, and at most 0.18 eV). Harder searches on other potentials found a form over 0.05 eV lower, in the bulk or at the interface, in none of 20 random cases, and on the faces in 4 of 20. None of those tests had a compound wire or SiO2. In MoSi2 and WSi2 a defect's energy can converge slowly with the cell's size. So a weak binding's sign may differ at a lower coverage. ", "lab_check": "Too few measurements could be compared to pass or fail our segregation energies at interfaces. Against the only one, a loosely measured enthalpy at Al's interface with Al₂O₃, r²SCAN bound the guest too weakly, by 57% of the measured size.", "clean_interface": {"method": "r²SCAN", "surface_cells_of_wire_and_partner": [4, 9], "angle_between_their_shortest_lattice_vectors_deg": 0.1, "wire_strain_percent": 0, "partner_principal_strains_percent": [-2.0, -2.3], "wire_thickness_A": 13.5, "partner_thickness_A": 10.5, "wire_atoms_in_a_full_layer": 12, "wire_atoms_added_at_the_interface": 0, "wires_outer_layers": [{"atoms": 12, "spacing_from_the_partners_first_layer_A": 2.42}], "pairs_across_the_interface": {"Mo-C": {"shortest_A": 3.04}, "Mo-Si": {"shortest_A": 2.52, "within_3.18_A": {"pairs_per_nm2": 9.9, "mean_A": 2.78}}, "Si-C": {"shortest_A": 3.09}, "Si-Si": {"shortest_A": 2.34, "within_2.66_A": {"pairs_per_nm2": 2.8, "mean_A": 2.4}}}, "work_of_separation_J_m2": 3.28, "work_of_parting_one_layer_within_the_wire_J_m2": 4.05, "found_by": "learned potentials' searches over translations and the number of the wire's formula units, with the lowest forms relaxed in r²SCAN. The orientation and termination were chosen, and the interface was kept sharp."}, "in_the_perfect_crystal": [{"form": "in place of Si", "r²SCAN": {"site_without_the_guest": {"neighbours": "9 Si at a mean 2.88 Å and 5 Mo at a mean 2.60 Å", "Voronoi_volume_A3": 13.4}, "guest_to_neighbours_A": {"Si": [2.58, 2.62, 2.62, 2.62, 2.62, 3.18, 3.18, 3.18, 3.18], "Mo": [2.64, 2.66, 2.66, 2.66, 2.66]}, "guest_Voronoi_volume_A3": 13.6, "largest_move_of_the_host_A": 0.04, "guest_Bader_charge_e": 1.96}}], "at_the_interface": [{"form": "in place of Si, 1.3 Å from the plane", "such_places_per_nm2": 1.41, "r²SCAN": {"site_without_the_guest": {"neighbours": "8 Si at a mean 2.80 Å, 4 Mo at a mean 2.59 Å and 1 C at a mean 3.09 Å", "Voronoi_volume_A3": 13.9}, "guest_to_neighbours_A": {"Si": [2.56, 2.58, 2.59, 2.69, 2.78, 2.78, 3.11], "Mo": [2.65, 2.67, 2.68, 2.77], "C": [2.86]}, "guest_Voronoi_volume_A3": 14.2, "largest_move_of_the_host_A": 0.09, "guest_Bader_charge_e": 1.94, "segregation_energy_eV": -0.02}}, {"form": "in place of Si, 1.1 Å from the plane (the roomiest site)", "such_places_per_nm2": 1.41, "r²SCAN": {"site_without_the_guest": {"neighbours": "4 Mo at a mean 2.63 Å, 7 Si at a mean 2.77 Å and 3 C at a mean 3.53 Å", "Voronoi_volume_A3": 14.4}, "guest_to_neighbours_A": {"Si": [2.59, 2.62, 2.65, 2.68, 2.7, 2.9], "Mo": [2.63, 2.7, 2.72, 2.72], "C": [3.23, 3.54, 3.7]}, "guest_Voronoi_volume_A3": 14.7, "largest_move_of_the_host_A": 0.09, "guest_Bader_charge_e": 1.82, "segregation_energy_eV": 0.03}}, {"form": "in place of Si, 1.3 Å from the plane", "such_places_per_nm2": 1.41, "r²SCAN": {"site_without_the_guest": {"neighbours": "8 Si at a mean 2.81 Å, 4 Mo at a mean 2.59 Å and 2 C at a mean 3.50 Å", "Voronoi_volume_A3": 14.2}, "guest_to_neighbours_A": {"Si": [2.57, 2.6, 2.64, 2.64, 2.69, 3.01, 3.16, 3.19], "Mo": [2.63, 2.67, 2.68, 2.7], "C": [3.08, 3.76]}, "guest_Voronoi_volume_A3": 14.5, "largest_move_of_the_host_A": 0.09, "guest_Bader_charge_e": 1.88, "segregation_energy_eV": 0.14}}, {"form": "in place of Si, 1.1 Å from the plane", "such_places_per_nm2": 1.41, "r²SCAN": {"site_without_the_guest": {"neighbours": "6 Si at a mean 2.69 Å, 4 Mo at a mean 2.62 Å and 3 C at a mean 3.52 Å", "Voronoi_volume_A3": 14.2}, "guest_to_neighbours_A": {"Si": [2.57, 2.63, 2.65, 2.66, 2.68, 2.89], "Mo": [2.65, 2.68, 2.69, 2.74], "C": [3.21, 3.52, 3.71]}, "guest_Voronoi_volume_A3": 14.5, "largest_move_of_the_host_A": 0.06, "guest_Bader_charge_e": 1.83, "segregation_energy_eV": 0.15}}, {"form": "in place of Si, 1.3 Å from the plane", "such_places_per_nm2": 1.41, "r²SCAN": {"site_without_the_guest": {"neighbours": "8 Si at a mean 2.83 Å, 4 Mo at a mean 2.60 Å and 3 C at a mean 3.67 Å", "Voronoi_volume_A3": 14.3}, "guest_to_neighbours_A": {"Si": [2.53, 2.6, 2.61, 2.67, 2.71, 3.05], "Mo": [2.65, 2.66, 2.68, 2.68], "C": [3.15, 3.72]}, "guest_Voronoi_volume_A3": 14.6, "largest_move_of_the_host_A": 0.08, "guest_Bader_charge_e": 1.85, "segregation_energy_eV": 0.23}}, {"form": "in place of Si, 1.3 Å from the plane", "such_places_per_nm2": 1.41, "r²SCAN": {"site_without_the_guest": {"neighbours": "7 Si at a mean 2.74 Å, 4 Mo at a mean 2.61 Å and 1 C at a mean 3.15 Å", "Voronoi_volume_A3": 14.1}, "guest_to_neighbours_A": {"Si": [2.52, 2.56, 2.58, 2.63, 2.83, 2.86], "Mo": [2.67, 2.67, 2.68, 2.7], "C": [3.03]}, "guest_Voronoi_volume_A3": 14.4, "largest_move_of_the_host_A": 0.07, "guest_Bader_charge_e": 1.85, "segregation_energy_eV": 0.27}}, {"form": "in place of Si, 3.5 Å from the plane (the tightest site)", "such_places_per_nm2": 1.41, "r²SCAN": {"site_without_the_guest": {"neighbours": "5 Mo at a mean 2.58 Å and 8 Si at a mean 2.82 Å", "Voronoi_volume_A3": 13.1}, "guest_to_neighbours_A": {"Mo": [2.56, 2.63, 2.63, 2.66, 2.67], "Si": [2.56, 2.58, 2.61, 2.61, 2.62, 3.12, 3.14, 3.16]}, "guest_Voronoi_volume_A3": 13.3, "largest_move_of_the_host_A": 0.05, "guest_Bader_charge_e": 1.98, "segregation_energy_eV": 0.53}}], "lowest_form": {"segregation_energy_eV": {"r²SCAN": -0.02, "PBEsol": -0.07, "RPBE": -0.05}, "agreement": "In PBEsol the interface binds the guest. In r²SCAN and RPBE the value is within 0.05 eV of zero. They span 0.05 eV, or 71% of the largest."}, "cohesion": {"method": "The cell is parted between its two materials by 13 Å of vacuum, with a dipole correction, and relaxed. The change in the work of separation is the guest's energy on the faces less that in its lowest form at the interface (Rice and Wang's measure), so a positive one strengthens it and a negative one embrittles it. This is ideal brittle parting, with no plasticity, and it matters only as far as the guest gathers there. r²SCAN relaxed 3 of the potential's forms on the faces. The two materials stay joined at the cell's second interface.", "lab_check": "This sort missed its lab check, of the sign of a guest's effect on adhesion. With the guest in the lowest form that counted on either face, r²SCAN (in some cases r²SCAN+rVV10) had the right sign in 12 of 13 cases where it lowers a measured adhesion, and in 6 of 11 where it raises one (3 of 11 before we found values on oxides' faces unsound, and stopped counting them). With the guest kept on the wire's face those were 9 of 13 and 9 of 11. Most of the measurements are loose, and a bare face can be far more reactive than a real one.", "doubts": ["Some of these results are doubtful; see the notes after them."], "with_the_guest_on_the_face_of_the_wire": {"form": "in place of Si, in the outermost plane of the face of MoSi2", "r²SCAN": {"site_without_the_guest": {"neighbours": "4 Si at a mean 2.61 Å and 4 Mo at a mean 2.61 Å"}, "guest_to_neighbours_A": {"Si": [2.54, 2.63, 2.63, 2.68], "Mo": [2.68, 2.69, 2.69, 2.73]}, "largest_move_of_the_host_A": 0.08, "guest_Bader_charge_e": 1.76, "change_in_work_function_eV": -0.02, "segregation_energy_eV": -0.22}, "change_in_work_of_separation_eV_per_guest": {"r²SCAN": -0.2, "PBEsol": -0.18, "RPBE": -0.17}, "at_this_coverage": {"r²SCAN": {"J_m2": -0.05, "percent_of_the_clean_work": -1.4}}, "agreement": "The methods agree on the sign. In r²SCAN, PBEsol and RPBE it lowers the work of separation of the interface. They span 0.03 eV, or 15% of the largest."}, "with_the_guest_on_the_face_of_the_other_material": {"form": "1.7 Å beyond the outermost plane of the face of SiC, with one Si site left empty on the other face", "r²SCAN": {"site_without_the_guest": {"neighbours": "4 Si at a mean 2.61 Å and 4 Mo at a mean 2.61 Å"}, "guest_to_neighbours_A": {"Si": [2.43, 2.43, 2.44], "C": [2.44]}, "largest_move_of_the_host_A": 0.08, "guest_Bader_charge_e": 1.31, "change_in_work_function_eV": -0.54, "segregation_energy_eV": -0.01}, "change_in_work_of_separation_eV_per_guest": {"r²SCAN": 0.01, "PBEsol": -0.11}, "at_this_coverage": {"r²SCAN": {"J_m2": 0.0, "percent_of_the_clean_work": 0.1}}}, "notes_on_the_results": {"doubts": ["In r²SCAN, PBEsol and RPBE, on the faces, the cell without the guest is magnetic, and the guest can change its moments."]}}, "structure": {"about": "The lowest form at the interface, relaxed in r²SCAN, in Å, from the guest outwards. The interface is normal to z.", "cell": [[9.035, 0.0, 0.0], [4.496, 7.837, 0.0], [-0.496, 0.055, 24.047]], "atoms": "Al 0.00 0.00 0.00; Si -2.21 -1.29 -0.12; Si 2.23 -1.30 -0.11; Si 0.00 2.59 -0.06; Mo 0.01 -2.63 -0.34; Mo 2.28 1.38 -0.17; Mo -2.30 1.36 -0.20; Si 1.13 0.68 -2.34; Mo -1.16 -0.64 -2.44; Si -1.58 0.44 2.24; Si 1.54 0.46 2.26; C -0.02 -0.47 2.82; Si -0.03 -2.25 2.15; Si -1.15 1.96 -2.35; Si 1.12 -1.92 -2.41; Si -0.03 3.05 2.38; C -1.53 2.16 2.96; C 1.44 2.16 3.02; Si -3.39 0.68 -2.35; Mo 3.40 -0.64 -2.36; Mo 1.09 3.29 -2.40; Si -1.14 -3.25 -2.45; C 2.98 -0.46 3.00; C -3.03 -0.47 2.97; Si 3.02 -2.17 2.32; Si -3.07 -2.19 2.29; C 1.50 -3.10 2.87; Si -2.21 -3.91 -0.20; Si 2.21 -3.91 -0.22; C -1.55 -3.11 2.85; Si 4.52 0.05 0.01; Si -3.41 -1.95 -2.33; Si 3.37 1.97 -2.40; Si -0.02 0.02 -4.65; Si 2.92 2.94 2.24; Si -0.02 -0.47 4.76; Si 4.48 0.36 2.33; Mo -4.49 -2.63 -0.03; Si 4.52 2.66 -0.23; Si 2.26 -1.27 -4.64; Si -2.26 -1.27 -4.64; Mo 2.24 1.33 -4.65; Si -0.01 2.64 -4.65; Mo 0.00 -2.59 -4.68; Mo -2.27 1.34 -4.67; Si -1.54 2.15 4.85; Si 1.46 2.15 4.87; C -0.04 1.26 5.47; Si 2.98 -0.47 4.86; Si -3.04 -0.48 4.84; C 4.47 2.13 2.88; C -1.52 -1.36 5.42; C 1.47 -1.35 5.46; Si -1.54 -3.10 4.76; Si 1.49 -3.09 4.79; C -4.54 -3.05 3.01; C 2.98 1.27 5.49; C -3.05 1.27 5.45; Si 4.50 0.02 -4.64; Si 2.26 -3.89 -4.67; Si -2.28 -3.90 -4.67; C 1.47 3.89 5.48; C -1.55 3.89 5.48; Si 4.48 2.14 4.80; Si -5.63 -3.24 -2.39; Mo 5.64 3.29 -2.46; Mo -4.52 -2.58 -4.66; Si 4.51 2.64 -4.67; Mo -1.14 -0.62 -6.91; Si 1.12 0.69 -6.92; Si 6.01 2.97 2.23; C -4.55 -1.33 5.51; Si 1.11 -1.93 -6.93; Si -1.15 1.99 -6.92; Si -4.54 -3.07 4.89; Si -0.03 1.26 7.35; Si -1.53 -1.36 7.31; Si 1.48 -1.35 7.37; Mo 3.38 -0.62 -6.89; Si -1.13 -3.23 -6.94; Si -3.38 0.70 -6.93; Mo 1.11 3.30 -6.92; Si 3.36 1.99 -6.92; Si -3.40 -1.93 -6.92; C 4.47 3.88 5.41; Si -3.06 1.26 7.33; Si 2.98 1.25 7.38; C -1.55 0.38 7.94; C 1.46 0.39 8.04; C -0.03 -2.23 7.97; Si 1.47 3.88 7.35; Si -1.55 3.88 7.36; C -0.02 3.01 7.98; Si -4.56 -1.34 7.40; C -3.04 -2.21 7.98; C 2.98 -2.24 8.05; C 2.98 3.00 7.98; Si -0.05 0.04 -9.19; C 4.49 0.40 8.04; Si 4.47 3.87 7.31; Si 2.25 -1.26 -9.13; Si -5.64 -3.23 -6.93; Mo 5.62 3.30 -6.92; Mo 2.24 1.35 -9.15; Mo -2.27 1.35 -9.15; Mo -0.01 -2.57 -9.18; Si -2.25 -1.27 -9.22; Si 0.00 2.66 -9.25; Si -1.55 0.38 9.81; Si 1.47 0.37 9.97; Si -0.04 -2.24 9.86; Si 4.50 0.04 -9.13; Si 2.24 -3.91 -9.19; Si -2.28 -3.89 -9.25; Si 0.00 3.02 9.87; C 5.97 3.00 7.94; Mo -4.52 -2.57 -9.15; Si -3.02 -2.21 9.86; C -0.10 -0.50 10.54; Si 4.50 2.67 -9.22; Si 2.97 -2.23 9.98; C -1.53 2.13 10.36; Si 3.00 3.00 9.85; Si 4.48 0.38 9.95; C 1.50 2.16 10.60; C 2.97 -0.49 10.53; C -3.00 -0.48 10.53; C -1.54 -3.11 10.43; C 1.43 -3.15 10.54; Si 1.08 0.67 -11.36; Mo -1.15 -0.59 -11.46; Si 1.15 -1.90 -11.38; C 4.51 2.16 10.53; Mo 3.39 -0.60 -11.27; Si -3.39 0.71 -11.34; Si 5.98 2.99 9.81; C -4.50 -3.09 10.60; Mo 1.11 3.32 -11.42; Si -1.12 2.03 -11.80; Si 3.33 1.97 -11.51; Si -3.45 -1.92 -11.50; Si -1.11 -3.20 -11.73; Si -5.69 -3.23 -11.36; Mo 5.63 3.30 -11.46"}, "run_times": ["relaxations with the learned potential PET-MAD, which propose the guest's sites, 3 runs (81 to 144 atoms): 56 to 314 s each on 16 vCPUs (AMD EPYC, Intel Xeon).", "r²SCAN relaxation, 17 runs (81 to 144 atoms): 33 to 1,307 s each on 8 vCPUs (AMD EPYC, Intel Xeon).", "r²SCAN single point, with a search for lower electronic states, in the DFT code, 4 runs (81 atoms): 231 to 308 s each on 8 vCPUs (AMD EPYC).", "PBEsol stresses of the perfect crystal, for its lattice, in the DFT code (3 atoms): 20 s on 16 vCPUs (AMD EPYC).", "PBEsol single point, with a search for lower electronic states, in the DFT code, 4 runs (81 atoms): 78 to 183 s each on 8 vCPUs (AMD EPYC).", "RPBE stresses of the perfect crystal, for its lattice, in the DFT code (3 atoms): 19 s on 16 vCPUs (AMD EPYC).", "RPBE single point, with a search for lower electronic states, in the DFT code, 4 runs (81 atoms): 91 to 178 s each on 8 vCPUs (AMD EPYC, Intel Xeon).", "r²SCAN single point, with a search for lower electronic states, in the DFT code, 10 runs (144 atoms): 281 to 1,920 s each on 16 vCPUs (AMD EPYC, AMD EPYC 9755, Intel Xeon).", "PBEsol single point, with a search for lower electronic states, in the DFT code, 4 runs (144 atoms): 187 to 741 s each on 16 vCPUs (AMD EPYC, Intel Xeon).", "RPBE single point, with a search for lower electronic states, in the DFT code, 4 runs (144 atoms): 171 to 699 s each on 16 vCPUs (AMD EPYC, Intel Xeon).", "r²SCAN single point, with a search for lower electronic states, in the DFT code (144 atoms): 88 s on one H200.", "PBEsol single point, with a search for lower electronic states, in the DFT code (144 atoms): 44 s on one H200.", "RPBE single point, with a search for lower electronic states, in the DFT code (144 atoms): 50 s on one H200.", "rev-vdW-DF2 stresses of the perfect crystal, for its lattice, in the DFT code (3 atoms): 36 s on 16 vCPUs (Intel Xeon).", "rev-vdW-DF2 single point, with a search for lower electronic states, in the DFT code, 2 runs (81 atoms): 112 to 135 s each on 8 vCPUs (AMD EPYC).", "r²SCAN relaxation (432 atoms): 15 s on one H100.", "r²SCAN single point, with a search for lower electronic states, in the DFT code, 2 runs (432 atoms): 46 to 69 s each on one H100.", "PBEsol single point, with a search for lower electronic states, in the DFT code, 2 runs (432 atoms): 23 to 35 s each on one H100.", "RPBE single point, with a search for lower electronic states, in the DFT code, 2 runs (432 atoms): 28 to 32 s each on one H100.", "rev-vdW-DF2 single point, with a search for lower electronic states, in the DFT code, 2 runs (432 atoms): 21 to 34 s each on one H100."]}